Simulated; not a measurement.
{"formula": "YZnGe", "space_group": "P6_3/mmc", "property": "electron–phonon coupling and superconductivity", "method": {"name": "Harmonic phonons and their coupling to the electrons by linear response in r²SCAN, without spin–orbit coupling, and then the isotropic Eliashberg equations, with an assumed μ* of 0.13, the conventional value (arXiv:cond-mat/9604124), which we take at the phonons' root mean square energy", "program": "dft", "known_error": "In our tests on 39 superconductors it gave 0.3 to 5.5 times the measured transition temperature, and typically 1.3 times, on 20 its λ was typically 1.5 times the value inferred from experiment, and a few metals that hardly superconduct, or don't, got transitions of up to 12 K."}, "notes": ["The mesh of phonons stands for a supercell 13 Å wide. The electrons' smearing of 0.4 eV, with which the phonons were calculated, can hide a weak charge-density wave. For the sums over the Fermi surface, the phonons and their coupling were interpolated onto a much denser mesh.", "A transition temperature of zero means that none was found down to 0.1 K."], "caution": "Some of these results are doubtful; see the notes after them.", "structure": {"cell": {"a": 4.189, "c": 15.889}, "sites": [["Y", "2a", 0, 0, 0], ["Y", "2b", 0, 0, 0.25], ["Zn", "4f", "1/3", "2/3", 0.1464], ["Ge", "4f", "1/3", "2/3", 0.6146]], "relaxed_in": "r²SCAN", "starting_structure": "a calculated one from the Materials Project"}, "values": {"electron_phonon_coupling_lambda": 0.19, "lambda_by_the_element_that_moves": {"Y": 0.07, "Zn": 0.06, "Ge": 0.06}, "three_lowest_branches_share_of_lambda_percent": 13, "most_strongly_coupled_share_of_the_zone_that_gives_half_of_lambda_percent": 31, "superconducting_temperature_K": 0.0, "superconducting_temperature_at_other_mu_star_K": {"0.10": 0, "0.16": 0}, "superconducting_temperature_anisotropic_K": 0.0, "sommerfeld_coefficient_with_phonon_enhancement_mJ_per_K2_per_mol_of_formula_units": 1.5, "states_of_both_spins_at_fermi_level_per_eV_per_atom": 0.17, "plasma_energy_eV": 2.7, "root_mean_square_fermi_speed_1e6_m_per_s": 0.57, "coupling_weighted_logarithmic_mean_phonon_energy_meV": 15, "coupling_weighted_root_mean_square_phonon_energy_meV": 17, "lambda_times_mean_square_phonon_energy_meV2": 56, "phonon_energy_below_which_half_of_lambda_lies_meV": 15, "highest_phonon_energy_meV": 31}, "ground_state": {"method": "r²SCAN", "program": "dft", "energy_above_hull_meV_per_atom": 0, "magnetic_order": "none"}, "notes_on_the_results": {"notes": ["With an eighth of the points on the mesh for the Fermi surface, λ comes out within 1%. The full mesh's density of states is within 3% of the converged one. The phonons' own mesh wasn't refined. The phonons were calculated directly at none of the wavevectors that would double the primitive cell, so an instability there could be missed.", "The remaining notes are on the crystal's structure and ground state.", "Learned potentials relaxed some other structures of this formula and put them higher, and DFT didn't calculate them, so one may still be lower."]}, "run_times": {"this_property": ["r²SCAN single point, 2 runs (12 atoms): 11 s (72 k-points) and 20 s (576 k-points) on 4 vCPUs (AMD EPYC).", "r²SCAN relaxation (12 atoms, 243 k-points, 2 steps): 8 s on 16 vCPUs (AMD EPYC).", "r²SCAN DFPT electron–phonon coupling with its ground state, Boltzmann resistivity and Eliashberg equations (12 atoms, 243 k-points, 9-point q-mesh, 4,608-point fine k- and q-mesh): 76 min on 60 vCPUs (Intel Xeon).", "Together these used 76 vCPU-hours."]}}